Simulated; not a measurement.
{"formula": "Ag4Ga", "space_group": "Fdd2", "property": "electric field gradients and quadrupole couplings", "method": {"name": "r²SCAN", "program": "dft", "known_error": "In our tests on 74 crystals, 83 quadrupole couplings of various elements lay typically 10% from the measured ones, and within 25% four times in five, though small ones can be far off."}, "notes": ["The gradients are for atoms at rest. Vzz is the tensor's principal value of largest size. A coupling is the size of eQVzz/h, for the isotope's tabulated quadrupole moment Q (Stone, IAEA, INDC(NDS)-0833, 2021). A site's number counts its element's sites in the structure's order.", "The remaining notes are on the crystal's structure and ground state.", "Another structure of this formula, one from Alexandria in space group I4/m, lies 10 meV per atom below the crystal."], "caution": "Some of these results are doubtful; see the notes after them.", "values": {"sites": {"Ag1": {"Vzz_1e21_V_per_m2": -3.53, "asymmetry": 0.65}, "Ag2": {"Vzz_1e21_V_per_m2": -1.94, "asymmetry": 0.45}, "Ga": {"Vzz_1e21_V_per_m2": 3.06, "asymmetry": 0.38, "Vzz_axis": "at 43° to its shortest bond (to Ag)", "isotope": "69Ga", "quadrupole_coupling_size_MHz": 12.7, "highest_NQR_line_MHz": 6.48}}}, "structure": {"cell": {"a": 9.867, "b": 13.567, "c": 5.118}, "sites": [["Ag", "16b", 0.0386, 0.1985, 0], ["Ag", "16b", 0.0468, 0.0999, 0.5137], ["Ga", "8a", 0, 0, 0.0584]], "relaxed_in": "r²SCAN", "starting_structure": "a calculated one from the Alexandria database"}, "ground_state": {"method": "r²SCAN", "program": "dft", "energy_above_hull_meV_per_atom": 31, "magnetic_order": "none"}, "notes_on_the_results": {"notes": ["By Löwdin's projections, Ga's p orbital along the axis of Vzz holds 0.87 electrons, and the two across it 0.93 each on average. These counts move charge from anions to cations, so they compare only between sites with like neighbours, and to about 0.03 electron. In our tests an imbalance of under 0.2 electron followed the gradient poorly.", "At Ag1 and Ag2, a coarser mesh of k-points may change the gradient by up to a quarter, or by 0.04 × 10²¹ V/m² where it is small."]}, "run_times": {"this_property": ["r²SCAN single point with electric field gradients, 2 runs (10 atoms): 32 s (1,280 k-points) and 64 s (2,592 k-points) on 16 vCPUs (AMD EPYC).", "r²SCAN single point (10 atoms, 500 k-points): 61 s on 4 vCPUs (AMD EPYC).", "Together these used 30 vCPU-minutes."]}}